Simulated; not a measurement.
{"formula": "CaMgSi2O6", "space_group": "C2/c", "property": "the electronic and static permittivities, Born charges and optical vibrations at Γ", "method": {"name": "the dielectric response, starting from the crystal as relaxed in HSE06", "program": "our DFT code", "run_in": "HSE06", "as_run": ["Our DFT code calculated the response to a field and the vibrations at Γ by perturbation theory in HSE06, for the relaxed crystal. The force constants come from a coarser k-mesh than usual, and are corrected by the change that r²SCAN shows between the two."], "by_quantity": ["birefringence: HSE06, of the electrons alone, at long wavelengths; in size", "refractive index: HSE06, of the electrons alone, at long wavelengths"], "in_general": "Perturbation theory gives the electronic permittivity and, except in most magnets, the Born charges. Where it can't take the ground state's functional, another stands in. Harmonic vibrations give the ions' part. Against measurements, r²SCAN's electronic permittivity was typically 5% off (HSE06's 2%), at worst 31% high or 66% low, and the top frequency 3%. Across 120 crystals, r²SCAN's static permittivity was typically 4% off below 20, and 21% above. Our DFT code gives the electrons' response and force constants. A repeat uses VASP. Our own scripts take slopes where runs give only forces or Berry phases, impose symmetry and sum rules, find the modes, and apply Gonze and Lee's formulas."}, "notes": ["Our DFT code calculated the response to a field and the vibrations at Γ by perturbation theory in HSE06, for the relaxed crystal. The force constants come from a coarser k-mesh than usual, and are corrected by the change that r²SCAN shows between the two."], "structure": {"cell": {"a": 9.788, "b": 8.942, "c": 5.273, "beta": 106.31}, "sites": [["Ca", "4e", 0, 0.2012, 0.25], ["Mg", "4e", 0, 0.5922, 0.25], ["Si", "8f", 0.2137, 0.0929, 0.7682], ["O", "8f", 0.1158, 0.4125, 0.1426], ["O", "8f", 0.1378, 0.249, 0.681], ["O", "8f", 0.1503, 0.0155, -0.0003]], "relaxed_in": "HSE06", "starting_structure": "a measured one from the Crystallography Open Database"}, "values": {"electronic_permittivity": 2.77, "static_permittivity": 8.1, "refractive_index": 1.664, "birefringence": 0.033, "lowest_optical_vibration_at_Γ_in_cm⁻¹": 111, "highest_vibration_at_Γ_without_the_longitudinal_shift_in_cm⁻¹": 1073, "highest_vibration_at_Γ_with_the_longitudinal_shift_in_cm⁻¹": 1141}, "notes_on_the_results": {"notes": ["Electronic permittivity ε∞, with the ions held: 2.75 along b, and from 2.72 to 2.83 in the plane of a and c, with a mean of 2.77. Well below the gap and above the vibrations, the mean gives a refractive index of 1.664, and the birefringence is 0.033.", "Born charges in e, as means over directions: Ca +2.42, Mg +2.16, Si +3.18, O1 −1.80 (principal values −2.22, −1.62 and −1.55), O2 −1.79 (principal values −2.23, −1.75 and −1.39), O3 −1.88 (principal values −2.81, −1.45 and −1.38).", "Static permittivity, with the ions free and the cell held: 7.49 along b, and from 7.32 to 9.61 in the plane of a and c, with a mean of 8.14. Of the 5.37 that the ions add to the mean, 1.15 comes from the vibration at 134 cm⁻¹ (kinetic energy 63% Ca and 26% O), 0.81 from that at 449 cm⁻¹ (63% O and 29% Si) and 0.61 from that at 213 cm⁻¹ (52% O and 31% Ca). The polar vibrations' mean frequency, weighted by what each adds and taken over inverse squares, is 229 cm⁻¹.", "Optical vibrations at Γ, without the longitudinal shift, run from 111 to 1073 cm⁻¹, and number 57. The lowest one's kinetic energy is 79% Ca and 10% Si, and the highest one's 57% O and 43% Si. With the field that a long polar wave brings, the highest frequency in any direction is 1141 cm⁻¹."]}, "run_times": {"this_calculation": ["Our DFT code, HSE06 DFPT Γ-point phonons with their ground state (20 atoms, 18 k-points): 19 min on 16 vCPUs (Intel Xeon).", "Our DFT code, r²SCAN DFPT Γ-point phonons with their ground state, 2 runs (20 atoms): 1.7 min (18 k-points) and 2.2 min (45 k-points) on 16 vCPUs (AMD EPYC).", "Our DFT code, HSE06 single point (20 atoms, 12 k-points): 12 s on 16 vCPUs (AMD EPYC).", "Our DFT code, HSE06 DFPT permittivity and Born charges with their ground state (20 atoms, 12 k-points): 2.6 min on 16 vCPUs (Intel Xeon).", "Together these used 6.7 vCPU-hours."]}}